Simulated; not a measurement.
{"formula": "Mg2Ir3In", "space_group": "Cmmm", "property": "plasma frequency and Fermi velocity", "method": {"name": "r²SCAN", "program": "The DFT code and BoltzTraP2 26.3.1", "known_error": "In our tests on 28 metals, its plasma frequencies missed the measured ones by 13% in the median and were mostly too high, most of all in the magnets Fe and FeSn, at 1.7 and 2.6 times the measured."}, "notes": ["BoltzTraP2 interpolated the bands from 360 irreducible k-points. The sums over the Fermi surface are at 300 K, without spin–orbit coupling. The plasma frequency is Drude's, unscreened. All electrons are taken to have one mean free path λ, which isn't calculated. Correlations that make electrons heavier are left out."], "values": {"plasma_frequency_eV": 6.74, "rms_fermi_velocity_1e5_m_per_s": 9.16, "resistivity_times_mean_free_path_1e-16_ohm_m2": 10.1, "lowest_plasma_frequency_eV": 6.62, "highest_plasma_frequency_eV": 6.93, "resistivity_times_mean_free_path_along_best_axis_1e-16_ohm_m2": 9.29, "resistivity_times_mean_free_path_along_worst_axis_1e-16_ohm_m2": 10.6}, "structure": {"cell": {"a": 4.423, "b": 13.271, "c": 3.155}, "sites": [["Mg", "4i", 0, 0.3323, 0], ["Ir", "2c", 0.5, 0, 0.5], ["Ir", "4j", 0, 0.1693, 0.5], ["In", "2a", 0, 0, 0]], "relaxed_in": "r²SCAN", "starting_structure": "a calculated one from the Alexandria database"}, "ground_state": {"method": "r²SCAN", "program": "dft", "energy_above_hull_meV_per_atom": 63, "magnetic_order": "none"}, "notes_on_the_results": {"notes": ["The plasma frequency is 6.93 eV along c, 6.65 along b and 6.62 along a, with a root mean square of 6.74. On their own k-mesh, these sums have 0.32 states per eV and atom at the Fermi level.", "The resistivity times λ is 9.29 × 10⁻¹⁶ Ω m² along c, 10.5 along a and 10.6 along b, with a harmonic mean of 10.1.", "The remaining notes are on the crystal's structure and ground state.", "Spin–orbit coupling takes the ground state's density of states at the Fermi level from 0.33 to 0.45 per eV per atom."]}, "run_times": {"this_property": ["r²SCAN single point with band energies, 2 runs (6 atoms, 486 k-points): 10 s (bands at 149 k-points) and 21 s (bands at 320 k-points) on 4 vCPUs (AMD EPYC).", "r²SCAN single point with band energies (6 atoms, 486 k-points, bands at 360 k-points): 6 s on 16 vCPUs (AMD EPYC).", "BoltzTraP2, band interpolation and Boltzmann transport, 2 runs (6 atoms, 5 bands): 13 s (149 irreducible k-points) and 13 s (360 irreducible k-points) on 4 vCPUs (AMD EPYC).", "Together these used 5.4 vCPU-minutes."]}}